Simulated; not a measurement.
{"formula": "C8H8F6N2O4S2", "space_group": "Cc", "property": "spin–orbit splittings at the band edges", "method": {"name": "r²SCAN with spin–orbit coupling", "program": "dft", "known_error": "In our tests on 11 semiconductors with no atom heavier than tellurium, r²SCAN's split-off energies were typically 5% under the measured ones (in Carrier and Wei, arXiv:cond-mat/0403409), while its gaps are usually too narrow, and its spin splittings have had only one test against measurement (Sakano et al., arXiv:1205.3005)."}, "notes": ["The bands, and so the gap, were made self-consistent with spin–orbit coupling, with no atom moved.", "Coordinates of k are in the reciprocal axes of the conventional cell.", "The remaining notes are on the crystal's structure and ground state.", "In a crystal of molecules, the gap in r²SCAN+rVV10 was typically 35 to 45% narrower than by G₀W₀ in our tests."], "values": {"r²SCAN_gap_without_the_coupling_eV": 4.81, "r²SCAN_gap_with_the_coupling_eV": 4.81, "valence_top_at": "near k = (0, 0.33, 0)", "conduction_bottom_at": "near k = (0, 0.33, 0)", "valence_spin_splitting_meV": 0, "conduction_spin_splitting_meV": 0, "conduction_spin_splitting_coefficient_α_eV_Å": "under 0.05"}, "structure": {"cell": {"a": 14.478, "b": 10.241, "c": 9.815, "beta": 117.72}, "sites": [["C", "4a", 0, 0.0064, 0], ["C", "4a", 0.0626, 0.1532, 0.1848], ["C", "4a", 0.0887, 0.1957, 0.6416], ["C", "4a", 0.1058, 0.036, 0.2468], ["C", "4a", 0.2007, 0.2285, 0.7437], ["C", "4a", 0.2048, 0.4533, 0.917], ["C", "4a", 0.3591, 0.0678, 0.7289], ["C", "4a", 0.4349, 0.2688, 0.4195], ["H", "4a", 0.0395, 0.2421, 0.6841], ["H", "4a", 0.0629, 0.2297, 0.5243], ["H", "4a", 0.0744, 0.2486, 0.2358], ["H", "4a", 0.1623, 0.0099, 0.3617], ["H", "4a", 0.3681, 0.2415, 0.436], ["H", "4a", 0.4079, 0.3078, 0.3041], ["H", "4a", 0.4552, 0.4596, 0.8902], ["H", "4a", 0.4844, 0.1843, 0.4348], ["O", "4a", 0.1652, 0.2208, 0.9748], ["O", "4a", 0.2277, 0.2121, 0.5068], ["O", "4a", 0.3475, 0.2718, 0.0229], ["O", "4a", 0.3694, 0.3191, 0.7382], ["N", "4a", 0.0659, 0.0539, 0.6294], ["N", "4a", 0.4966, 0.3678, 0.5314], ["S", "4a", 0.2363, 0.2764, 0.9253], ["S", "4a", 0.2859, 0.2251, 0.6721], ["F", "4a", 0.1076, 0.4759, 0.8057], ["F", "4a", 0.2103, 0.4897, 0.0511], ["F", "4a", 0.2703, 0.4743, 0.3886], ["F", "4a", 0.2947, 0.0329, 0.2021], ["F", "4a", 0.4294, 0.0674, 0.8774], ["F", "4a", 0.409, 0.0523, 0.6443]], "relaxed_in": "r²SCAN+rVV10", "starting_structure": "a measured one from the Crystallography Open Database"}, "ground_state": {"method": "r²SCAN+rVV10", "program": "dft", "energy_above_hull_meV_per_atom": 326, "magnetic_order": "none"}, "notes_on_the_results": {"notes": ["Without the coupling, neither edge is a threefold level that lies clear of the other bands, so no split-off energy is given.", "Spins at the valence edge: the band's two branches lie within 1 meV of each other. The edge is a valley away from the k-points at which time reversal makes them meet, so it has no linear coefficient.", "Spins at the conduction edge: the band's two branches lie within 1 meV of each other. Near Γ they have no splitting that is linear in k, or one with a coefficient under 0.05 eV Å.", "The remaining notes are on the crystal's structure and ground state.", "Its volume ends 5% smaller than in the measured structure from which it began. The calculation leaves out thermal and zero-point expansion."]}, "run_times": {"this_property": ["r²SCAN single point, 2 runs (60 atoms): 14 s (18 k-points) and 48 s (60 k-points) on 16 vCPUs (Intel Xeon).", "r²SCAN single point with band energies, 3 runs (60 atoms, 18 k-points): from 27 s (bands at 8 k-points) to 46 s (bands at 22 k-points) on 16 vCPUs (Intel Xeon), summing to 1.9 min.", "r²SCAN+SOC single point with band energies (60 atoms, 18 k-points, with a search for the band edges over many further k-points): 4.9 min on 16 vCPUs (Intel Xeon).", "Together these used 2.1 vCPU-hours."]}}